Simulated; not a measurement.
{"material": "amorphous SiO₂/largely crystalline HfO₂ with an oxide layer of 50% B and 50% Dy", "family": "dipole layers between amorphous silica and largely crystalline hafnia", "design": {"dopant": "B", "codopant": "Dy", "share": 50}, "added_cations_1e14_per_cm2": {"B": 3.63, "Dy": 3.63}, "method": "Learned potentials made this structure. NEP89 quenched the two films, and PET-MAD relaxed them, and then, with every mass set to 25 u, melted the middle of the stack at 5000 K, held it at 3200 K for 4.5 ps, cooled it to 1400 K in 9 ps and then to 100 K, and relaxed it. r²SCAN in our DFT code at 500 eV (PAW, Γ point, dipole correction) then relaxed it for up to 12 steps, towards 0.12 eV/Å. Atoms tagged 0 stayed where the potentials put them, and those tagged 2 moved as one body. The undoped stacks' and crystalline oxides' values were calculated beforehand in our DFT code, with the same PAW files. A threshold shift is the vacuum step of a blank, which is the same stack with a layer of HfO₂, less this stack's. The learned potential is poor for open 4f shells, so it melted Y in place of Dy, and only the DFT relaxation tells the two apart. There Dy is trivalent, with its 4f electrons held in the core, so their levels are left out of the gap.", "check_against_measurements": "This method missed its check: for six elements, differences between mean shifts were 0.32 V off, where 0.25 was allowed and predicting no change gives 0.44. That supports a large change's direction, and not its size. The other quantities are unchecked. No measured shift was compared for B. Measured with Dy alone, in other stacks: about −0.25 V from a 1 nm cap, of which an unknown share reached the interface (Van Elshocht et al., Journal of Vacuum Science and Technology B 27, 209, 2009).", "limits": "There is no silicon channel, gate metal or fixed charge, and the layer was put at the interface by hand. The potentials have no explicit long-range electrostatics. PET-MAD's energies favour large dipoles more than r²SCAN's do, so it probably exaggerates differences between layers. The slab's free faces can set its gap. The melt's height is fixed by an assumed volume for each oxide, which the added thickness mostly repeats.", "note": "This is one small glass. Its step scatters from glass to glass by 0.6 to 1.2 V, depending on the layer, so only the mean of many is a prediction. A state's shares are as our DFT code divides it among the atoms, and another division would give other shares.", "caution": "Some of these results are doubtful; see the notes after them.", "zero_of_the_shifts": "The blank only adds HfO₂ to HfO₂, which should shift nothing, yet its vacuum step lies 0.26 ± 0.05 V from that of the stack with no layer, for an unknown cause. So the zero of these shifts is unsure by about that much, and those from the blank were mostly more negative than the measured ones.", "threshold_shift_of_all_cells_V": {"mean": -0.361, "standard_error": 0.077, "cells": 128, "mean_from_the_stack_with_no_layer": -0.097}, "r2SCAN": {"vacuum_step_hafnia_less_silica_eV": -1.323, "slab_gap_eV": 3.65, "highest_filled_state_shares": {"O": 0.95, "Si": 0.01, "Hf": 0.01, "B": 0.02, "Dy": 0.01}, "lowest_empty_state_shares": {"O": 0.42, "Si": 0.0, "Hf": 0.58, "B": 0.0, "Dy": 0.0}, "threshold_shift_V": -0.059, "largest_force_left_eV_per_angstrom": 0.387, "dopants": {"B": {"effective_coordination_number": 2.96, "oxygen_bond_angstrom": 1.375, "share_of_its_oxygens_on_Si": 0.08, "share_of_its_oxygens_on_Hf": 0.75}, "Dy": {"effective_coordination_number": 5.23, "oxygen_bond_angstrom": 2.253, "share_of_its_oxygens_on_Si": 0.41, "share_of_its_oxygens_on_Hf": 0.47}}, "Si_O_Si_bridges": 45, "oxygens_on_one_Si": 6, "O_O_bonds": 0}, "structure_from_the_learned_potentials": {"cell_angstrom": [10.5, 10.5, 29.0], "elements": "O O O O O O O O Si O Si O O O Si O Si O O Si O Si O O Si Si Si O O O Si O O O Si O Si O O O Si O O O O O O O O Si Si Si Si O Si O O O O Si O O Si O Si O Si O O O Si Si Hf O O Hf Hf O O O O Hf O O O O O Hf O Hf O O O O Hf O O Hf O Hf O Hf O O O O O O Hf O O O O Hf Hf Hf O Hf O O Hf O O O Hf O Hf O O O Hf Hf O O Hf O Hf O O O Hf O Hf O B O O O Dy O O O B B Dy O O O O Dy O O Dy B", "tags": "00101010110110110010100000011110010101010110100010100010111100111010101121212222121221211112112121121212221122221211212211212212212211211112121111111111111111111111", "positions_angstrom": [[5.346, 7.885, 5.568], [6.791, 5.822, 5.969], [5.854, 0.192, 9.972], [0.037, 2.566, 6.784], [7.732, 8.613, 12.067], [3.437, 4.273, 8.203], [8.665, 5.401, 12.16], [1.665, 0.792, 5.816], [3.634, 9.046, 11.204], [7.251, 2.268, 10.218], [1.586, 2.216, 6.578], [7.271, 5.097, 9.962], [10.235, 8.779, 10.997], [2.336, 8.826, 7.314], [7.343, 0.757, 9.599], [1.887, 3.264, 10.218], [7.77, 0.373, 6.417], [4.191, 5.452, 5.944], [6.379, 3.983, 12.156], [1.474, 7.513, 7.791], [5.539, 1.626, 12.095], [8.383, 5.905, 6.238], [7.542, 0.557, 8.012], [5.347, 9.317, 7.764], [9.937, 8.491, 6.028], [5.214, 8.133, 8.879], [2.143, 9.734, 5.953], [1.323, 1.708, 12.471], [4.961, 8.747, 12.137], [3.894, 8.364, 9.761], [8.985, 9.547, 11.67], [5.153, 6.782, 7.964], [8.458, 3.424, 8.104], [0.378, 3.966, 12.234], [2.932, 2.97, 9.018], [3.522, 0.157, 11.126], [5.375, 6.476, 6.367], [9.401, 10.18, 13.121], [8.534, 5.994, 7.863], [2.246, 8.432, 11.719], [9.028, 3.075, 6.606], [8.256, 2.261, 12.644], [9.861, 4.855, 9.892], [8.937, 9.77, 6.118], [0.575, 6.434, 11.674], [9.098, 7.178, 5.492], [3.725, 9.862, 5.512], [1.899, 6.135, 7.011], [8.496, 0.043, 10.488], [8.52, 4.809, 8.974], [6.332, 8.02, 11.577], [2.922, 4.879, 6.772], [5.168, 9.394, 6.136], [10.449, 7.977, 7.483], [9.187, 10.226, 14.783], [0.84, 8.941, 5.249], [6.42, 8.033, 9.944], [3.095, 3.701, 12.591], [8.153, 0.983, 15.004], [1.815, 3.106, 11.861], [6.382, 10.398, 5.703], [2.355, 1.893, 7.964], [0.997, 7.778, 10.906], [4.235, 2.302, 9.757], [6.935, 2.492, 11.826], [8.192, 1.866, 5.909], [4.752, 1.128, 10.731], [2.261, 3.598, 5.98], [1.454, 7.364, 9.404], [8.988, 4.465, 5.754], [10.114, 5.173, 11.468], [7.148, 5.265, 11.576], [3.961, 2.333, 23.326], [0.135, 8.938, 18.905], [2.672, 4.086, 23.696], [5.449, 4.231, 17.544], [1.295, 4.085, 22.226], [0.173, 9.335, 21.929], [7.953, 5.828, 21.735], [7.947, 9.33, 21.735], [3.801, 4.084, 19.055], [3.957, 9.333, 23.326], [3.929, 4.555, 16.287], [5.426, 5.834, 21.928], [5.112, 7.583, 23.747], [6.427, 3.963, 20.178], [2.699, 9.333, 21.743], [7.599, 2.395, 19.406], [6.148, 3.38, 15.635], [2.26, 4.058, 17.308], [2.339, 9.595, 17.505], [7.917, 7.582, 23.687], [6.56, 8.62, 14.681], [9.43, 3.666, 15.457], [1.294, 7.586, 22.228], [1.727, 7.458, 20.053], [2.666, 0.583, 23.697], [2.407, 9.511, 19.527], [2.37, 5.999, 18.11], [3.963, 5.833, 23.324], [6.342, 1.003, 20.185], [6.546, 4.085, 22.221], [3.754, 0.426, 19.63], [10.358, 7.586, 23.751], [5.113, 4.084, 23.748], [2.669, 7.586, 23.699], [5.442, 6.03, 18.519], [1.294, 4.008, 20.142], [9.206, 9.333, 23.318], [2.703, 5.837, 21.742], [0.175, 2.335, 21.93], [5.422, 9.335, 21.931], [9.254, 6.559, 18.75], [9.208, 2.334, 23.319], [6.029, 8.003, 18.448], [0.344, 2.455, 19.465], [5.109, 0.584, 23.75], [4.482, 2.145, 19.912], [7.916, 0.586, 23.684], [10.356, 0.584, 23.748], [0.576, 7.011, 18.234], [6.954, 7.394, 20.112], [7.919, 4.086, 23.696], [1.16, 0.57, 20.169], [6.539, 0.585, 22.218], [7.95, 2.342, 21.735], [9.164, 9.654, 19.914], [0.178, 5.836, 21.935], [10.36, 4.083, 23.75], [7.514, 4.059, 17.845], [1.292, 0.585, 22.226], [9.207, 5.832, 23.321], [7.05, 7.57, 16.759], [9.1, 3.795, 19.885], [6.542, 7.585, 22.218], [4.122, 8.086, 19.295], [3.496, 6.144, 19.684], [3.943, 1.197, 15.107], [1.951, 3.069, 15.531], [2.701, 2.331, 21.744], [7.944, 5.433, 19.583], [5.423, 2.335, 21.93], [7.833, 2.579, 16.166], [5.457, 2.374, 18.226], [10.058, 3.786, 16.703], [5.785, 9.93, 17.294], [7.546, 1.14, 17.62], [6.231, 6.489, 12.048], [10.119, 2.22, 13.638], [0.107, 0.413, 15.194], [7.601, 9.519, 18.655], [2.9, 8.966, 15.357], [6.936, 10.436, 17.818], [7.425, 8.316, 15.659], [4.87, 9.786, 15.166], [0.34, 4.834, 17.115], [9.181, 1.069, 19.745], [1.103, 7.804, 16.502], [1.879, 2.218, 18.077], [4.043, 3.239, 14.456], [8.729, 8.897, 15.587], [9.8, 2.7, 17.531], [2.005, 0.968, 16.125], [2.112, 8.695, 16.416]]}, "structure_after_r2SCAN": {"cell_angstrom": [10.5, 10.5, 29.0], "elements": "O O O O O O O O Si O Si O O O Si O Si O O Si O Si O O Si Si Si O O O Si O O O Si O Si O O O Si O O O O O O O O Si Si Si Si O Si O O O O Si O O Si O Si O Si O O O Si Si Hf O O Hf Hf O O O O Hf O O O O O Hf O Hf O O O O Hf O O Hf O Hf O Hf O O O O O O Hf O O O O Hf Hf Hf O Hf O O Hf O O O Hf O Hf O O O Hf Hf O O Hf O Hf O O O Hf O Hf O B O O O Dy O O O B B Dy O O O O Dy O O Dy B", "tags": "00101010110110110010100000011110010101010110100010100010111100111010101121212222121221211112112121121212221122221211212211212212212211211112121111111111111111111111", "positions_angstrom": [[5.346, 7.885, 5.568], [6.791, 5.822, 5.969], [5.864, 0.232, 9.961], [0.037, 2.566, 6.784], [7.66, 8.494, 12.025], [3.437, 4.273, 8.203], [8.647, 5.448, 12.124], [1.665, 0.792, 5.816], [3.544, 9.0, 11.136], [7.488, 2.079, 10.489], [1.586, 2.216, 6.578], [7.242, 4.97, 9.936], [10.104, 8.347, 10.81], [2.336, 8.826, 7.314], [7.394, 0.683, 9.615], [1.782, 3.298, 10.094], [7.77, 0.373, 6.417], [4.191, 5.452, 5.944], [6.529, 3.851, 12.223], [1.474, 7.513, 7.791], [5.456, 1.577, 12.13], [8.383, 5.905, 6.238], [7.542, 0.557, 8.012], [5.347, 9.317, 7.764], [9.937, 8.491, 6.028], [5.214, 8.133, 8.879], [2.143, 9.734, 5.953], [1.315, 1.504, 12.141], [4.823, 8.619, 12.139], [3.85, 8.361, 9.701], [8.957, 9.249, 11.458], [5.153, 6.782, 7.964], [8.458, 3.424, 8.104], [0.195, 3.723, 12.166], [2.932, 2.97, 9.018], [3.52, 0.11, 11.096], [5.375, 6.476, 6.367], [9.504, 9.882, 12.852], [8.534, 5.994, 7.863], [2.146, 8.406, 11.65], [9.028, 3.075, 6.606], [8.026, 1.938, 13.14], [9.85, 4.862, 9.89], [8.937, 9.77, 6.118], [0.72, 6.204, 11.688], [9.098, 7.178, 5.492], [3.725, 9.862, 5.512], [1.899, 6.135, 7.011], [8.54, -0.226, 10.294], [8.52, 4.809, 8.974], [6.239, 7.877, 11.638], [2.922, 4.879, 6.772], [5.168, 9.394, 6.136], [10.449, 7.977, 7.483], [8.981, 9.504, 14.437], [0.84, 8.941, 5.249], [6.35, 8.033, 9.996], [2.927, 3.588, 12.464], [7.665, -0.101, 14.651], [1.669, 3.006, 11.699], [6.382, 10.398, 5.703], [2.355, 1.893, 7.964], [1.001, 7.558, 10.866], [4.209, 2.313, 9.798], [6.955, 2.316, 12.038], [8.192, 1.866, 5.909], [4.73, 1.108, 10.721], [2.261, 3.598, 5.98], [1.508, 7.228, 9.373], [8.988, 4.465, 5.754], [10.092, 5.07, 11.485], [7.142, 5.158, 11.543], [3.748, 1.436, 22.8], [-0.217, 7.954, 18.447], [2.459, 3.19, 23.17], [5.222, 3.312, 17.058], [1.083, 3.188, 21.7], [-0.039, 8.439, 21.403], [7.74, 4.932, 21.209], [7.735, 8.434, 21.208], [3.619, 3.307, 18.628], [3.745, 8.436, 22.8], [3.63, 3.663, 15.87], [5.214, 4.938, 21.402], [4.899, 6.687, 23.221], [6.183, 2.986, 19.624], [2.487, 8.437, 21.217], [7.491, 1.486, 18.87], [5.814, 2.583, 15.09], [2.042, 3.189, 16.969], [2.021, 8.594, 17.079], [7.705, 6.685, 23.161], [6.364, 7.76, 14.111], [9.2, 2.896, 15.227], [1.082, 6.69, 21.702], [1.532, 6.57, 19.558], [2.454, -0.313, 23.171], [2.251, 8.596, 19.063], [2.19, 5.161, 17.629], [3.751, 4.936, 22.798], [6.133, 0.147, 19.625], [6.334, 3.188, 21.695], [3.616, -0.538, 19.167], [10.145, 6.689, 23.225], [4.901, 3.187, 23.222], [2.457, 6.69, 23.173], [5.487, 5.119, 18.046], [1.082, 3.12, 19.618], [8.993, 8.436, 22.792], [2.49, 4.94, 21.216], [-0.037, 1.439, 21.404], [5.209, 8.439, 21.405], [8.999, 5.571, 18.168], [8.995, 1.438, 22.793], [5.873, 7.14, 17.852], [0.166, 1.498, 19.047], [4.897, -0.312, 23.224], [4.262, 1.234, 19.359], [7.704, -0.31, 23.157], [10.144, -0.312, 23.221], [0.334, 6.108, 17.74], [6.882, 6.68, 19.55], [7.706, 3.19, 23.17], [1.014, -0.347, 19.654], [6.326, -0.311, 21.692], [7.737, 1.446, 21.209], [8.748, 8.642, 19.339], [-0.034, 4.94, 21.408], [10.148, 3.186, 23.223], [7.269, 3.048, 17.288], [1.08, -0.312, 21.7], [8.995, 4.936, 22.795], [6.914, 6.746, 16.165], [8.849, 2.939, 19.415], [6.329, 6.688, 21.691], [3.984, 7.168, 18.753], [3.304, 5.287, 19.212], [3.613, 0.302, 14.586], [1.557, 2.145, 15.134], [2.489, 1.435, 21.218], [7.64, 4.546, 19.026], [5.211, 1.439, 21.404], [7.513, 1.743, 15.434], [4.915, 1.445, 17.554], [9.811, 2.915, 16.458], [5.477, 9.078, 16.673], [7.157, 0.396, 17.053], [6.09, 6.307, 11.892], [10.303, 1.656, 13.607], [-0.204, -0.265, 15.088], [7.322, 8.733, 17.962], [2.627, 8.142, 14.908], [6.608, 9.656, 17.18], [7.282, 7.467, 15.046], [4.609, 8.921, 14.575], [0.14, 3.949, 16.824], [8.974, 0.071, 19.265], [0.85, 6.845, 15.966], [1.813, 1.316, 17.724], [3.762, 2.391, 14.061], [8.614, 7.994, 14.91], [9.67, 1.783, 17.228], [1.853, 0.036, 15.852], [1.83, 7.766, 15.93]]}, "notes_on_the_results": {"known_limit": "Where our DFT code holds a lanthanide's 4f shell in the core, it uses pslibrary's PAW files with an added f projector. That projector was set by agreement with VASP, so a repeat in VASP isn't wholly independent. "}, "run_times": ["melt and quench of 2 cells with the learned potential PET-MAD, 64 runs (164 atoms): 2,063 to 5,415 s each on 4 vCPUs (AMD EPYC, Intel Xeon).", "r²SCAN relaxation in our DFT code, 128 runs (164 atoms): 121 to 945 s each on 16 vCPUs (AMD EPYC, Intel Xeon).", "HSE06 single point in our DFT code, 4 runs (164 atoms): 488 to 1,310 s each on 16 vCPUs (AMD EPYC, Intel Xeon)."]}